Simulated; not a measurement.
{"formula": "Ag2Zn5Ga5", "space_group": "C2/m", "property": "Bader charges", "method": {"name": "r²SCAN, with Bader's analysis of the density", "program": "our DFT code", "known_error": "In our tests on over 100 crystals, our DFT code's and VASP's mean charges of an element differed by 0.01 e in the median, and by about 0.3 e at most, in perchlorates, where our DFT code's match a calculation with all the electrons."}, "notes": ["Sites are numbered by element in the order of the structure's list, and are given only where an element's atoms differ by 0.05 e or more.", "A Bader charge is not an oxidation state: in a salt it's usually smaller, and in an alloy it also counts how the atoms share the space.", "Our own script averages the atoms' charges, and gives any maximum of the density on a bond between two like atoms of a non-metal or metalloid to those atoms.", "Electrons between the atoms, as in an electride, count as an atom's unless the density has a maximum there."], "caution": "The crystal's structure or ground state is in some doubt; see the notes after the results.", "structure": {"cell": {"a": 12.672, "b": 2.872, "c": 10.975, "beta": 90.69}, "sites": [["Ag", "4i", -0.0438, 0, 0.766], ["Zn", "2a", 0, 0, 0], ["Zn", "4i", 0.1376, 0, 0.6404], ["Zn", "4i", 0.3245, 0, 0.9141], ["Ga", "2d", 0, 0.5, 0.5], ["Ga", "4i", 0.1915, 0, 0.4011], ["Ga", "4i", 0.3509, 0, 0.1534]], "relaxed_in": "r²SCAN", "starting_structure": "a calculated one from the Alexandria database"}, "values": {"mean_charges_e": {"Ag": -0.24, "Zn": 0.1, "Ga": 0.0}, "charges_of_unlike_sites_e": {"Zn1": 0.15, "Zn2": 0.01, "Zn3": 0.16, "Ga1": 0.03, "Ga2": 0.07, "Ga3": -0.09}, "mean_basin_volumes_Å3": {"Ag": 18.9, "Zn": 14.9, "Ga": 17.5}}, "ground_state": {"method": "r²SCAN", "program": "our DFT code", "energy_above_hull_meV_per_atom": 123, "magnetic_order": "none"}, "notes_on_the_results": {"notes": ["The remaining notes are on the crystal's structure and ground state.", "The crystal's relaxation moved far from the starting structure."]}, "run_times": {"this_property": ["Our DFT code, r²SCAN single point with Bader charges (12 atoms, 480 k-points): 26 s on 16 vCPUs (Intel Xeon)."]}}